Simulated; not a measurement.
{"formula": "C5H5BrCuN3O2", "space_group": "P2_1/c", "property": "Bader charges", "method": {"name": "r²SCAN+rVV10, with Bader's analysis of the density", "program": "our DFT code", "known_error": "In our tests on over 100 crystals, our DFT code's and VASP's mean charges of an element differed by 0.01 e in the median, and by about 0.3 e at most, in perchlorates, where our DFT code's match a calculation with all the electrons."}, "notes": ["Sites are numbered by element in the order of the structure's list, and are given only where an element's atoms differ by 0.05 e or more.", "A Bader charge is not an oxidation state: in a salt it's usually smaller, and in an alloy it also counts how the atoms share the space.", "Our own script averages the atoms' charges, and gives any maximum of the density on a bond between two like atoms of a non-metal or metalloid to those atoms.", "The remaining notes are on the crystal's structure and ground state.", "r²SCAN+rVV10 puts Cu's and Ag's filled d levels too high, so such a compound's gap is typically 0.6 to 1.1 eV too narrow, and can close."], "structure": {"cell": {"a": 3.675, "b": 7.233, "c": 28.167, "beta": 90.68}, "sites": [["Cu", "4e", 0.2486, 0.0785, 0.474], ["C", "4e", 0.0326, 0.0366, 0.6176], ["C", "4e", 0.0659, 0.6328, 0.1916], ["C", "4e", 0.1033, 0.2232, 0.8307], ["C", "4e", 0.1352, 0.0274, 0.6651], ["C", "4e", 0.1986, 0.2391, 0.8795], ["O", "4e", 0.3585, 0.1761, 0.1628], ["O", "4e", 0.4305, 0.1651, 0.7276], ["N", "4e", 0.1315, 0.1033, 0.4047], ["N", "4e", 0.3179, 0.1805, 0.6864], ["N", "4e", 0.3585, 0.1002, 0.9025], ["H", "4e", 0.0848, 0.1595, 0.5967], ["H", "4e", 0.1482, 0.6408, 0.2286], ["H", "4e", 0.1679, 0.0968, 0.8121], ["H", "4e", 0.4206, 0.5178, 0.3852], ["H", "4e", 0.4267, 0.113, 0.9373], ["Br", "4e", 0.2674, 0.7401, 0.4875]], "relaxed_in": "r²SCAN+rVV10", "starting_structure": "a measured one from the Crystallography Open Database"}, "values": {"mean_charges_e": {"Cu": 0.54, "C": 0.41, "O": -0.53, "N": -0.77, "H": 0.27, "Br": -0.56}, "charges_of_unlike_sites_e": {"C1": 0.6, "C2": 0.01, "C3": 0.02, "C4": 0.3, "C5": 1.09, "O1": -0.56, "O2": -0.5, "N1": -1.3, "N2": 0.29, "N3": -1.3, "H1": 0.13, "H2": 0.15, "H3": 0.12, "H4": 0.49, "H5": 0.47}, "mean_basin_volumes_Å3": {"Cu": 13.2, "C": 9.0, "O": 17.3, "N": 12.2, "H": 4.8, "Br": 32.8}}, "ground_state": {"method": "r²SCAN+rVV10", "program": "our DFT code", "energy_above_hull_meV_per_atom": 346, "magnetic_order": "none"}, "run_times": {"this_property": ["Our DFT code, r²SCAN+rVV10 single point with Bader charges (68 atoms, 56 k-points): 52 s on 16 vCPUs (AMD EPYC)."]}}